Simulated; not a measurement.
{"formula": "Zr2Pd3Al", "space_group": "P6_3/mmc", "property": "magnetic ground state among collinear orders", "method": {"name": "r²SCAN", "program": "dft", "known_error": "On metals with no moment on V to Ni or in an f shell in our tests, it told rightly whether a magnet has a net moment or is an antiferromagnet in 4 of 7, gave moments to 7 of 18 that have no magnetic order, and made weak magnets' moments several times too large. Its competing phases and elements may have used any of our builds. Put on one zero, their energies agreed within 0.13 meV per atom in nine of ten, but about one magnetic run in fifty ended in another state."}, "notes": ["The moments are spins alone, and a site's is that within a sphere whose radius is about 0.4 of its atom's shortest bond.", "The polarisation is averaged over about 0.1 eV.", "r²SCAN can give a metal moments that are too large, or that the real one lacks, and can choose the wrong order."], "caution": "Some of these results are doubtful; see the notes after them.", "structure": {"cell": {"a": 5.4, "c": 8.114}, "sites": [["Zr", "4f", "1/3", "2/3", 0.0587], ["Pd", "6h", 0.8308, 0.6616, 0.25], ["Al", "2a", 0, 0, 0]], "relaxed_in": "r²SCAN", "starting_structure": "a calculated one from the Open Quantum Materials Database"}, "values": {"magnetic_order": "ferromagnetic", "kind_of_order_is_decided_in_this_method": true, "net_moment_μB_per_formula_unit": 1.3, "magnetisation_T": 0.15, "site_moments_μB": {"Zr": 0.39, "Pd": 0.03}, "spin_polarisation_at_fermi_level_percent": 0, "list_of_orders": [{"order": "parallel spins", "energy_meV_per_magnetic_atom": 0}, {"order": "spins opposed in all of the Zr–Zr pairs at 3.26 Å and all at 6.31 Å (0.3 μB on Zr)", "energy_meV_per_magnetic_atom": 11.1}, {"order": "spins opposed in 1/3 of the Zr–Zr pairs at 3.26 Å and all at 6.31 Å", "energy_meV_per_magnetic_atom": 14.0}, {"order": "spins opposed in 1/3 of the Zr–Zr pairs at 3.26 Å and 2/3 at 6.31 Å", "energy_meV_per_magnetic_atom": 14.5}]}, "ground_state": {"method": "r²SCAN", "program": "dft", "energy_above_hull_meV_per_atom": 79}, "notes_on_the_results": {"notes": ["By their coarse meshes of k-points, the list's energies can be several meV off.", "This is the lowest state found from ten collinear starts. The list's distances and energies, per Zr, are from rougher runs with fewer k-points, on the structure relaxed from parallel spins. With the two compared states relaxed and with the full k-points, the best other state lies 11.6 meV per Zr higher. The list leaves out further states, from +17.1 up."]}}